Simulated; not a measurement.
{"formula": "KBa4Sb3O", "space_group": "I4/mcm", "property": "Bader charges", "method": {"name": "r²SCAN+rVV10, with Bader's analysis of the density", "program": "our DFT code", "known_error": "In our tests on over 100 crystals, our DFT code's and VASP's mean charges of an element differed by 0.01 e in the median, and by about 0.3 e at most, in perchlorates, where our DFT code's match a calculation with all the electrons."}, "notes": ["Sites are numbered by element in the order of the structure's list, and are given only where an element's atoms differ by 0.05 e or more.", "A Bader charge is not an oxidation state: in a salt it's usually smaller, and in an alloy it also counts how the atoms share the space.", "Our own script averages the atoms' charges, and gives any maximum of the density on a bond between two like atoms of a non-metal or metalloid to those atoms.", "The values leave out spin–orbit coupling.", "The remaining notes are on the crystal's structure and ground state.", "The gap in r²SCAN+rVV10 is typically 20 to 30% too narrow, by our tests."], "values": {"mean_charges_e": {"K": 0.73, "Ba": 1.32, "Sb": -1.51, "O": -1.45}, "charges_of_unlike_sites_e": {"Sb1": -1.92, "Sb2": -1.31}, "mean_basin_volumes_Å3": {"K": 22.9, "Ba": 30.3, "Sb": 53.4, "O": 19.2}}, "structure": {"cell": {"a": 8.839, "c": 16.552}, "sites": [["K", "4c", 0, 0, 0], ["Ba", "16l", 0.159, 0.659, 0.1546], ["Sb", "4a", 0, 0, 0.25], ["Sb", "8h", 0.3843, 0.8843, 0], ["O", "4b", 0, 0.5, 0.25]], "relaxed_in": "r²SCAN+rVV10", "starting_structure": "a calculated one from the Materials Project"}, "ground_state": {"method": "r²SCAN+rVV10", "program": "our DFT code", "energy_above_hull_meV_per_atom": 0, "magnetic_order": "none"}, "run_times": {"this_property": ["Our DFT code, r²SCAN+rVV10 single point with Bader charges (18 atoms, 75 k-points): 45 s on 4 vCPUs (AMD EPYC)."]}}